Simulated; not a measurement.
{"formula": "RbCl", "space_group": "Fm-3m", "property": "relaxed structure and ground state", "method": {"name": "BLYP", "program": "dft", "in_general": "The crystal is relaxed with density functional theory in a plane-wave PAW code, using BLYP, a GGA functional, with spin. DFT starts from a learned potential's guess (PET-MAD or PET-OMat) where that lies near the starting structure, and from the starting structure too where the guess goes far. A few collinear magnetic orders are tried wherever a moment survives, and the relaxation keeps the starting symmetry unless such an order lowers it. All this is at 0 K, for perfectly ordered crystals, without zero-point energy, spin–orbit coupling, a Hubbard U or long-range dispersion forces."}, "values": {"volume_Å3_per_atom": 39.47, "density_g_per_cm3": 2.54, "formation_energy_eV_per_atom": -2.055, "band_gap_eV": 4.65, "least_direct_gap_eV": 4.65, "magnetic_order": "none"}, "structure": {"cell": {"a": 6.81}, "sites": [["Rb", "4a", 0, 0, 0], ["Cl", "4b", 0.5, 0.5, 0.5]], "relaxed_in": "BLYP", "starting_structure": "a measured one from the Crystallography Open Database", "before_relaxation": {"space_group": "Fm-3m", "cell": {"a": 6.579}, "sites": [["Rb", "4a", 0, 0, 0], ["Cl", "4b", 0.5, 0.5, 0.5]]}}, "measured": ["Measured at an unlisted temperature: a = 6.579 Å (source paper unknown; COD 9009736). That cell is probably in the old kX units, and so may be 0.2% too short. The relaxed volume is 10.9% larger."], "notes_on_the_results": {"notes": ["Relaxed RbCl: space group Fm-3m, 2 atoms in the primitive cell, 39.47 Å³ per atom, 2.54 g/cm³", "Neighbours: Rb has 6 Cl at 3.40 Å [RbCl₆ octahedron]. Cl has 6 Rb at 3.40 Å.", "Formation energy: −2.055 eV per atom, from bcc Rb (space group Im-3m) and Cl₂ molecules.", "Magnetism: no moments survive from a start with parallel spins.", "Band gap (BLYP): 4.65 eV, direct, at Γ."]}, "run_times": {"this_calculation": ["BLYP single point (2 atoms, 5×5×5 k-mesh, spin-polarised): 2 s on 4 vCPUs (Intel Xeon).", "BLYP relaxation, 2 runs (2 atoms): 2 s (8×8×8 k-mesh, 2 steps) and 3 s (5×5×5 k-mesh, 6 steps) on 4 vCPUs (Intel Xeon).", "BLYP single point with band energies, 2 runs (2 atoms, 5×5×5 k-mesh): 1 s (bands at 2 k-points) and 3 s (bands at 47 k-points) on 4 vCPUs (Intel Xeon).", "Together these used 44 vCPU-seconds."]}}